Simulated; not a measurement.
{"formula": "Cu2ZnSiTe2Se2", "space_group": "C2", "property": "Pockels effect", "method": {"name": "r²SCAN perturbation theory for χ⁽²⁾, the Raman tensors, the Born charges and the vibrations at Γ, in a clamped cell at 0 K and at low optical frequency", "program": "The DFT code, with our own scripts for combining those by Veithen, Gonze and Ghosez's formula", "known_error": "In our tests on three crystals whose gaps in r²SCAN are under 1.5 eV, CdSe's r was 0.9 times the measured one, GaAs's 1.4 times, and CuCl's had the wrong sign."}, "notes": ["r is in Voigt's notation, with x along a, y along b and z normal to both. Symmetry gives the entries that aren't listed, and all change sign in the inverted crystal.", "Each largest value is over all polarisations of the light and directions of the field. The field's sense, which isn't given, is the one that makes r positive, and its parts' signs follow that.", "A field E changes the refractive index n by −n³rE/2.", "Copper's filled 3d levels lie too high in r²SCAN, which often makes the gap far too narrow, so the electrons' response may be several times too large.", "The electrons' and the ions' parts are given for the six largest entries only.", "The values leave out spin–orbit coupling.", "The remaining notes are on the crystal's structure and ground state.", "r²SCAN puts Cu's and Ag's filled d levels too high, so such a compound's gap is typically 0.6 to 1.1 eV too narrow, and can close."], "structure": {"cell": {"a": 12.779, "b": 5.76, "c": 5.737, "beta": 115.88}, "sites": [["Cu", "4c", 0.2498, 0, 0.2779], ["Zn", "2a", 0, 0.4869, 0], ["Si", "2b", 0, 0.0264, 0.5], ["Te", "4c", 0.1314, 0.7658, 0.8697], ["Se", "4c", 0.1234, 0.2446, 0.3836]], "relaxed_in": "r²SCAN", "starting_structure": "a calculated one from the Open Quantum Materials Database"}, "values": {"largest_r_pm_per_V": 6.52, "largest_n3r_pm_per_V": 199, "largest_n3r_over_the_permittivity_along_the_field_pm_per_V": 16.8, "of_the_largest_r": {"light_polarised": "at θ = 43° from z and φ = 66° from x", "field": "at θ = 47° from z and φ = 58° from x", "electrons_part_pm_per_V": 6.13, "ions_part_pm_per_V": 0.39, "clamped_permittivity_along_the_field": 11.8, "vibrations_that_give_most": [{"frequency_cm-1": 175, "part_pm_per_V": 0.65, "kinetic_energy": "42% on Te, 31% on Cu and 23% on Se"}, {"frequency_cm-1": 187, "part_pm_per_V": -0.36, "kinetic_energy": "73% on Se, 12% on Zn and 10% on Cu"}, {"frequency_cm-1": 184, "part_pm_per_V": 0.29, "kinetic_energy": "44% on Se, 43% on Cu and 12% on Te"}]}, "r_pm_per_V": {"r32": 4.1, "r43": 3.91, "r41": 3.23, "r52": 2.66, "r63": 2.65, "r22": 2.26, "r61": -1.35, "r12": -1.3}, "electrons_parts_pm_per_V": {"r32": 3.76, "r43": 3.88, "r41": 3.06, "r52": 2.74, "r63": 2.68, "r22": 1.66}, "ions_parts_pm_per_V": {"r32": 0.33, "r43": 0.03, "r41": 0.16, "r52": -0.08, "r63": -0.03, "r22": 0.59}, "refractive_indices_for_light_polarised": {"along c": 3.068, "along b": 3.088, "at θ = 65° from z and φ = 0° from x": 3.215}}, "ground_state": {"method": "r²SCAN", "program": "dft", "energy_above_hull_meV_per_atom": 37, "magnetic_order": "none"}, "notes_on_the_results": {"notes": ["The electrons' response keeps r²SCAN's own gap, which is about 0.7 eV on its k-mesh, though a mesh can miss the band edges. The cell is clamped, as above its acoustic resonances, so the part that a piezoelectric strain adds is left out.", "The product n³r is largest for about the same light and field as r.", "The ratio of n³r to the clamped permittivity along the field is largest for about the same light and field as r."]}, "run_times": {"this_property": ["r²SCAN DFPT Raman tensors and χ⁽²⁾ with their ground state (8 atoms, 4×4×4 k-mesh, 9×9×9 k-mesh for the density and further k-points of its own for the field's response): 23 min on 16 vCPUs (AMD EPYC).", "r²SCAN DFPT Γ-point phonons, permittivity and Born charges with their ground state (8 atoms, 200 k-points, further k-points of its own for the field's response): 3.6 min on 16 vCPUs (AMD EPYC).", "Together these used 7.1 vCPU-hours."]}}